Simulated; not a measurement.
{"formula": "CePd2As2", "space_group": "I4/mmm", "property": "relaxed structure and formation energy", "method": {"name": "r²SCAN", "program": "dft", "known_error": "On compounds other than oxides and halides in our tests, it missed measured formation enthalpies by 0.06 eV per atom and volumes by 1.6% on average."}, "notes": ["A learned potential took the relaxation's first steps, and DFT finished it. No distortion of lower symmetry was looked for, except any that an order of spins or orbitals brings, so the crystal may be unstable against one.", "The hull is built from a list of measured and predicted phases of these elements, in the same method. Most of those were relaxed by a learned potential and then loosely by DFT, which in a few left the potential's cell as it was.", "In our tests the cohesive energies of 22 transition metals missed by 0.4 eV per atom on average, and a compound carries its elements' errors in proportion.", "The states at the Fermi level are averaged over about 0.1 eV.", "The formation energy is relative to fcc Ce, fcc Pd (ferromagnetic in r²SCAN, unlike the real metal; the moments lower that metal by about 10 meV per Pd atom) and black As (not its usual form).", "A real form can lie above another if it is made at high pressure or temperature. DFT can also misrank two forms, as r²SCAN puts rutile above anatase, and hcp Co above bcc.", "r²SCAN leaves the 4f electron of trivalent Ce at the Fermi level, which can make an insulator a metal. A partly filled 4f shell has several states in r²SCAN, and a calculation can end in one that is up to 0.1 eV per atom above the lowest.", "r²SCAN can give a metal moments that are too large, or that the real one lacks, and can choose the wrong order.", "The moment on Ce is the spin alone, without the orbital moment, which opposes the spin and is usually larger."], "caution": "Some of these results are doubtful; see the notes after them.", "structure": {"cell": {"a": 4.273, "c": 10.521}, "sites": [["Ce", "2a", 0, 0, 0], ["Pd", "4d", 0, 0.5, 0.25], ["As", "4e", 0, 0, 0.3812]], "relaxed_in": "r²SCAN", "before_relaxation": {"source": "a calculated one from the Materials Project", "space_group": "I4/mmm", "cell": {"a": 4.227, "c": 10.804}, "sites": [["Ce", "2a", 0, 0, 0], ["Pd", "4d", 0, 0.5, 0.25], ["As", "4e", 0, 0, 0.3831]]}}, "values": {"formation_energy_eV_per_atom": -0.933, "energy_above_hull_meV_per_atom": 28, "cohesive_energy_eV_per_atom": 4.52, "band_gap_eV": 0.0, "states_at_fermi_level_per_eV_per_atom": 0.31, "unenhanced_sommerfeld_coefficient_mJ_per_K2_per_mol_of_atoms": 0.73, "density_g_per_cm3": 8.69, "volume_Å3_per_atom": 19.21, "magnetic_order": "ferromagnetic", "kind_of_order_is_decided_in_this_method": false, "net_moment_μB_per_formula_unit": 0.9, "dimensions_of_bonding": 3, "is_polar": false, "nearest_neighbours_Å": {"As–As": 2.5, "Pd–As": 2.54, "Ce–As": 3.27}, "neighbours": {"Ce": "8 As at 3.27 Å and 8 Pd at 3.39 Å [2 more As at 4.01 Å]", "Pd": "4 As at 2.54 Å, 4 Pd at 3.02 Å and 4 Ce at 3.39 Å [PdAs₄ tetrahedron, angles 107 to 114°]", "As": "1 As at 2.50 Å, 4 Pd at 2.54 Å and 4 Ce at 3.27 Å"}, "lowest_mixture_of_other_formulas": [{"formula": "CePd3As2", "space_group": "C2/m", "share_of_atoms": 0.72, "formation_energy_eV_per_atom": -0.888, "structure_is_from": "the Materials Project"}, {"formula": "CeAs", "space_group": "Fm-3m", "share_of_atoms": 0.16, "formation_energy_eV_per_atom": -1.752, "structure_is_from": "the Materials Project"}, {"formula": "PdAs2", "space_group": "Pa-3", "share_of_atoms": 0.12, "formation_energy_eV_per_atom": -0.345, "structure_is_from": "the Materials Project"}], "energy_above_that_mixture_meV_per_atom": 28}, "measured": ["The measured magnetic order is antiferromagnetic, in an A-type pattern, at 2 K, by magnetic susceptibility and magnetisation, on a single crystal (Ajeesh et al., arXiv:1704.08103, 2017).", "The measured Néel temperature is 14.7 K, by magnetic susceptibility, on a single crystal (Ajeesh et al., arXiv:1704.08103, 2017).", "The measured direction of the moments is along c, at 2 K, by magnetisation, on a single crystal (Ajeesh et al., arXiv:1704.08103, 2017).", "The measured effective moment of the f ion is 2.56 μB, along c, fitted from 300 to 400 K, from a Curie–Weiss fit, on a single crystal (Ajeesh et al., arXiv:1704.08103, 2017).", "The measured effective moment of the f ion is 2.65 μB, in the basal plane, fitted from 350 to 400 K, from a Curie–Weiss fit, on a single crystal (Ajeesh et al., arXiv:1704.08103, 2017).", "A real order can be non-collinear, or repeat over a longer distance than any of the few arrangements that are calculated.", "Measured: saturation moment per atom 0.4 μB (tetragonal ThCr2Si2-type, single crystal, in a saturating field, 2 K, isothermal magnetisation)."], "notes_on_the_results": {"notes": ["Through its 8 As, Ce shares faces with 4 Ce, edges with 4 Ce and 8 Pd, and corners with 16 Pd. Through its 4 As, Pd shares edges with 4 Ce and 4 Pd, and corners with 8 Ce and 4 Pd (Pd–As–Pd 114°).", "Another structure of this formula, one built by analogy with a form of CeNi₂As₂, in space group P4/nmm, lies 24 meV per atom below the crystal. That structure has a formation energy of −0.956 eV per atom and 19.4 Å³ per atom, and is listed with 10 atoms in its primitive cell. On its own mesh of k-points, that structure's gap is zero in r²SCAN (a full calculation may find another magnetic order, and a gap that differs by about 1 eV).", "The relaxed crystal is itself among the listed phases, one from the Materials Project, and the Materials Project or the COD lists a sample in its space group.", "The magnetic order is undecided, since the lowest states are too close to rank with confidence.", "The magnetic order is in doubt, since the runs that ranked the orders may have filled the orbitals differently."]}, "run_times": {"relaxation_and_ground_state": ["r²SCAN single point, 7 runs: from 16 s (5 atoms, 100 k-points, spin-polarised) to 2.2 min (10 atoms, 256 k-points, spin-polarised, light settings) on 4 vCPUs, summing to 5.4 min.", "r²SCAN single point, 4 runs (10 atoms, spin-polarised): from 48 s (288 k-points, light settings) to 9.3 min (448 k-points) on 16 vCPUs (AMD EPYC), summing to 18 min.", "r²SCAN relaxation (5 atoms, 400 k-points, spin-polarised, 8 steps): 1.9 min on 4 vCPUs (Intel Xeon 6975P-C).", "r²SCAN relaxation, 3 runs (10 atoms, spin-polarised): from 1.9 min (200 k-points, 3 steps) to 12 min (448 k-points, 5 steps) on 16 vCPUs, summing to 19 min.", "r²SCAN single point with band energies (5 atoms, 864 k-points, bands at 199 k-points, spin-polarised): 34 s on 16 vCPUs (AMD EPYC).", "Together these used 10 vCPU-hours."]}}